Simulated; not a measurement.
{"formula": "Sr2PdCuAl4", "space_group": "Amm2", "property": "optical response and colour of a metal", "method": {"name": "r²SCAN", "program": "dft", "known_error": "In our tests on 21 metals, its reflectance near 633 nm missed the measured one by 4 percentage points in the median, but by 19 to 28 in copper, TiN and AuAl₂, and in an earlier test by 38 in VN."}, "notes": ["The spectrum is that of independent particles, without local fields or spin–orbit coupling. The free electrons' damping isn't calculated, but taken as 0.1 eV. The transitions between bands are smeared by 0.1 eV, and their lifetimes, which would smooth peaks and dips, are left out.", "A reflectance is a flat surface's at normal incidence, and the colour is that of its mirror reflection in daylight. They and ε are means over polarisations. The film is free-standing and has that mean ε, and the sunlight is AM1.5G. The sphere is far smaller than the wavelength, and a value for a range is a mean over photon energy. The dip is the lowest clear local minimum from 390 to 750 nm, and its place is only rough.", "The lowest plasmon is taken as the first energy at which ε₁ rises through zero with an ε₂ under 2, or under 5 if that zero is sharp. The strongest peak of energy loss can lie far higher. Over 8 eV ε₁ often grazes zero, so the plasmon can be many eV wide, and another zero could have counted. Its energy hasn't been tested against measurement."], "structure": {"cell": {"a": 7.319, "b": 4.186, "c": 11.525}, "sites": [["Sr", "2a", 0, 0, 0], ["Sr", "2b", 0.5, 0, 0.0908], ["Pd", "2a", 0, 0, 0.2706], ["Cu", "2b", 0.5, 0, 0.8182], ["Al", "4c", 0.1915, 0, 0.7272], ["Al", "4c", 0.3162, 0, 0.3654]], "relaxed_in": "r²SCAN", "starting_structure": "a calculated one from the Open Quantum Materials Database"}, "values": {"unscreened_plasma_energy_of_free_electrons_eV": 4.24, "least_unscreened_plasma_energy_over_polarisations_eV": 3.62, "polarisation_of_plasmon_and_onset": "along b", "lowest_plasmon_eV": 12.35, "interband_onset_eV": null, "reflectance_percent": {"450 nm": 46, "550 nm": 44, "633 nm": 49, "650 nm": 52}, "permittivity_at_633_nm": {"ε1": -2.8, "ε2": 10}, "dip_in_reflectance": {"wavelength_nm": 530, "reflectance_percent": 44}, "interband_ε2": {"0.5 eV": 66, "0.75 eV": 48, "1 eV": 25, "1.25 eV": 17, "1.5 eV": 15, "2 eV": 10, "3 eV": 11, "5 eV": 4.2}, "plasmonic_quality_−ε1/ε2_at_633_nm": 0.27, "colour_CIELAB": {"L*": 73, "a*": 4, "b*": -1, "C*": 4}, "sunlight_absorbed_by_an_opaque_piece_percent": 41, "daylight_through_a_10_nm_film_percent": 38, "width_of_hyperbolic_range_eV": 0.0, "absorption_of_a_small_sphere_in_water_um2_per_um3": {"400 to 700 nm": 22, "700 to 1350 nm": 7.3}, "mean_interband_ε2_from_800_to_2500_nm": 30}, "ground_state": {"method": "r²SCAN", "program": "dft", "energy_above_hull_meV_per_atom": 1, "magnetic_order": "none"}, "notes_on_the_results": {"notes": ["The free electrons' plasma energy is 4.24 eV (4.4 along a, 4.7 along b and 3.6 along c). The plasmon is given for light polarised along b, where the crystal conducts best. That polarisation's ε₁ first rises through zero at 2.35 eV, but with an ε₂ of 12 that is too damped to count as a plasmon. The lowest zero that is sharp, or has little loss, is the plasmon at 12.35 eV.", "For light polarised along b, the ε₂ of the transitions between bands is already over 1 at 0.3 eV, the lowest energy that is looked at, so no onset is given. A clear window, in which it stays under 1 just above the plasmon, is looked for only where the plasmon lies under 5 eV.", "At 633 nm, depending on the polarisation, it reflects 47% along a, 50% along b and 52% along c, a contrast of 5 points.", "The absorption of a small sphere of it in water has no strong, clear peak between 0.5 and 5 eV, but rises to 114 μm² per μm³ by 5 eV. The sphere's plasmon needs ε₁ near −3.5 and a small ε₂.", "From 2.76 eV to 3.51 eV, ε₁ is negative for one polarisation and positive for another, and that is the widest of several such stretches. But to count as hyperbolic it has to be larger in size than ε₂ in both, and no such range is 0.05 eV wide. Within that stretch it comes nearest at 3.20 eV, where ε is −2.8 + 13i along a, −2.4 + 9.8i along b and 1.2 + 8.1i along c."]}, "run_times": {"this_property": ["r²SCAN single point with independent-particle optics (8 atoms, 384 k-points, 66 empty bands, k·p interpolation between the k-points): 13 min on 4 vCPUs (AMD EPYC)."]}}